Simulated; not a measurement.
{"formula": "AgPtScO4", "space_group": "Imma", "property": "band gap", "method": {"name": "HSE06, without phonons or spin–orbit coupling, but for the values that name the coupling", "program": "dft", "known_error": "We have no test on such crystals, and in our tests on nine compounds of Pd, Pt or Ir without moments, none an oxide, fluoride or chloride, HSE06 missed the measured gap by 0.3 eV on average, either way."}, "notes": ["The change that spin–orbit coupling makes to the gap is from HSE06 made self-consistent with it.", "Coordinates of k are in the reciprocal axes of the conventional cell."], "structure": {"cell": {"a": 6.351, "b": 6.472, "c": 8.838}, "sites": [["Ag", "4e", 0, 0.25, 0.6264], ["Pt", "4c", 0.25, 0.25, 0.25], ["Sc", "4a", 0, 0, 0], ["O", "8h", 0, 0.0513, 0.2405], ["O", "8i", 0.2114, 0.25, 0.0199]], "relaxed_in": "r²SCAN", "starting_structure": "a calculated one from the Alexandria database"}, "values": {"band_gap_eV": 2.37, "gap_type": "indirect", "valence_top_at": "zone-boundary point k = (0, 0.5, 0.5)", "conduction_bottom_at": "zone-boundary point k = (0, 0, 1)", "least_direct_gap_eV": 2.49, "least_direct_gap_at": "zone-boundary point k = (0, 0, 1)", "band_gap_with_spin_orbit_eV": 2.44, "least_direct_gap_with_spin_orbit_eV": 2.53}, "ground_state": {"method": "r²SCAN", "program": "dft", "energy_above_hull_meV_per_atom": 91, "band_gap_eV": 1.29, "band_gap_with_spin_orbit_eV": 1.34, "magnetic_order": "none"}, "run_times": {"this_property": ["HSE06 single point with band energies, 2 runs (14 atoms): 11 s (3×3×3 k-mesh, bands at 2 k-points) and 25 s (75 k-points, bands at 7 k-points) on 16 vCPUs (AMD EPYC).", "HSE06+SOC single point with band energies (14 atoms, 3×3×3 k-mesh, bands at 2 k-points): 82 s on 16 vCPUs (AMD EPYC).", "Together these used 31 vCPU-minutes."]}}